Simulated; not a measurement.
{"formula": "PbHCl3", "space_group": "P-1", "property": "Bader charges", "method": {"name": "r²SCAN+rVV10, with Bader's analysis of the density", "program": "our DFT code", "known_error": "In our tests on over 100 crystals, our DFT code's and VASP's mean charges of an element differed by 0.01 e in the median, and by about 0.3 e at most, in perchlorates, where our DFT code's match a calculation with all the electrons."}, "notes": ["Sites are numbered by element in the order of the structure's list, and are given only where an element's atoms differ by 0.05 e or more.", "A Bader charge is not an oxidation state: in a salt it's usually smaller, and in an alloy it also counts how the atoms share the space.", "Our own script averages the atoms' charges, and gives any maximum of the density on a bond between two like atoms of a non-metal or metalloid to those atoms.", "The values leave out spin–orbit coupling.", "The remaining notes are on the crystal's structure and ground state.", "Without spin–orbit coupling, the gap in r²SCAN+rVV10 of a halide of Tl or Pb is typically about 10% too narrow.", "With spin–orbit coupling a gap in r²SCAN+rVV10 is usually too narrow, so it needn't be nearer the real one than the gap without."], "values": {"mean_charges_e": {"Pb": 1.32, "H": 0.39, "Cl": -0.57}, "charges_of_unlike_sites_e": {"Cl1": -0.63, "Cl2": -0.66, "Cl3": -0.42}, "mean_basin_volumes_Å3": {"Pb": 25.2, "H": 3.3, "Cl": 32.1}}, "structure": {"cell": {"a": 5.646, "b": 7.113, "c": 7.052, "alpha": 69.74, "beta": 85.29, "gamma": 77.35}, "sites": [["Pb", "2i", 0.2093, 0.2045, 0.0324], ["H", "2i", 0.2693, 0.647, 0.3292], ["Cl", "2i", 0.0639, 0.4789, 0.2613], ["Cl", "2i", 0.2101, 0.9186, 0.8214], ["Cl", "2i", 0.4113, 0.7598, 0.3608]], "relaxed_in": "r²SCAN+rVV10", "starting_structure": "a calculated one from the Alexandria database"}, "ground_state": {"method": "r²SCAN+rVV10", "program": "our DFT code", "energy_above_hull_meV_per_atom": 68, "magnetic_order": "none"}, "notes_on_the_results": {"notes": ["The basins leave out 4% of the cell, where the density is under 0.001 electrons per bohr³."]}, "run_times": {"this_property": ["Our DFT code, r²SCAN+rVV10 single point with Bader charges (10 atoms, 168 k-points): 13 s on 16 vCPUs (Intel Xeon)."]}}